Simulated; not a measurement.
{"series": "Wet etching by HF, with 4 further water molecules: Si–NHSiH₃, with NH₂ or OH on the centre", "what_changes": "the number of OH groups on the centre", "about": "These values are gathered from the members' own records, and the series may have further members that aren't given here. A pair of members is compared in the methods that have both. The methods disagree on it if two put it in opposite orders, each by more than any stated margin, and it's otherwise too close to tell if one is within that margin. Signs are counted likewise. A percentage is null where the mean size is within the margin. Agreement between methods doesn't show that they're right.", "quantities": [{"quantity": "the free-energy barrier at 25 °C, in kJ/mol, as the largest rise from the separate reactants, their complex or an intermediate", "methods_and_checks": ["Each cluster is a free molecule, whose name gives the bond that breaks after a dash, or as atoms 1 and 2 of its SMILES, and one step's rate isn't a film's etch rate. The functionals' values are def2-TZVPD single points by PySCF 2.15.1, in SMD water unless another continuum is named, on B3LYP-D4's structures, which a learned potential proposed, and with B3LYP-D4's vibrations. Any CCSD(T) is Psi4 1.11's DLPNO, with MP2's correction to the basis limit and ωB97M-V's solvation. The separate reactants are the cluster alone, and the etchant with its waters, each at 1 mol/L but for water, which is pure. Every method's barrier is along the path whose top is the lowest found by ωB97M-V, though it may start from a minimum beside that path, and every method's highest free energy is on that same path, which needn't be the lowest by the other methods. These calculations missed their check against measurements. ωB97M-V's barriers are 13 kJ/mol (17%) off on average for molecules in water, and order 49 of 53 clearly different pairs rightly, but its differences are about as far off as the measured ones are large. Against films' etch rates it's 27 kJ/mol (30%) off for Si, Ge and their compounds, and 44 (54%) too low for metals' oxides. It orders only 24 of 35 clear pairs of films rightly, and wrongly makes nitride faster than silica in dilute HF, and Ge slower than Si in H₂O₂."]}, {"quantity": "the path's highest free energy above the separate reactants at 25 °C, in kJ/mol", "methods_and_checks": ["Each cluster is a free molecule, whose name gives the bond that breaks after a dash, or as atoms 1 and 2 of its SMILES, and one step's rate isn't a film's etch rate. The functionals' values are def2-TZVPD single points by PySCF 2.15.1, in SMD water unless another continuum is named, on B3LYP-D4's structures, which a learned potential proposed, and with B3LYP-D4's vibrations. Any CCSD(T) is Psi4 1.11's DLPNO, with MP2's correction to the basis limit and ωB97M-V's solvation. The separate reactants are the cluster alone, and the etchant with its waters, each at 1 mol/L but for water, which is pure. Every method's barrier is along the path whose top is the lowest found by ωB97M-V, though it may start from a minimum beside that path, and every method's highest free energy is on that same path, which needn't be the lowest by the other methods. These calculations missed their check against measurements. ωB97M-V's barriers are 13 kJ/mol (17%) off on average for molecules in water, and order 49 of 53 clearly different pairs rightly, but its differences are about as far off as the measured ones are large. Against films' etch rates it's 27 kJ/mol (30%) off for Si, Ge and their compounds, and 44 (54%) too low for metals' oxides. It orders only 24 of 35 clear pairs of films rightly, and wrongly makes nitride faster than silica in dilute HF, and Ge slower than Si in H₂O₂."], "members": [{"member": "Si(NH₂)₂(OH)–NHSiH₃", "ωB97M-V": 13.0, "PBE0-D3(BJ)": 12.3, "r²SCAN-D4": 4.7, "LC-ωPBE-D3(BJ)": 10.6, "ωB97M-V in C-PCM": 20.9}, {"member": "Si(OH)₃–NHSiH₃", "ωB97M-V": 50.5, "PBE0-D3(BJ)": 55.2, "ωB97M-V in C-PCM": 53.4}]}, {"quantity": "the free energy of the whole reaction with the neutral reagent, between separate molecules with no explicit water at 25 °C, in kJ/mol", "methods_and_checks": ["Each cluster is a free molecule, whose name gives the bond that breaks after a dash, or as atoms 1 and 2 of its SMILES, and one step's rate isn't a film's etch rate. The functionals' values are def2-TZVPD single points by PySCF 2.15.1, in SMD water unless another continuum is named, on B3LYP-D4's structures, which a learned potential proposed, and with B3LYP-D4's vibrations. Any CCSD(T) is Psi4 1.11's DLPNO, with MP2's correction to the basis limit and ωB97M-V's solvation. The separate reactants are the cluster alone, and the etchant with its waters, each at 1 mol/L but for water, which is pure.", "Against eight measured equilibria, ωB97M-V's net reactions are 28 kJ/mol (109%) too favourable for the four in which HF replaces a borate's OH, and 6 (47%) off on average for the rest.", "Against the NBS tables (Wagman et al., J. Phys. Chem. Ref. Data 11, Suppl. 2, 1982), ωB97M-V in SMD hydrates a lone HF 14 kJ/mol (43%) too weakly, and a water 4 kJ/mol (16%) too strongly, which by itself makes the side with HF too high."], "members": [{"member": "Si(NH₂)₂(OH)–NHSiH₃", "ωB97M-V": -82.7, "PBE0-D3(BJ)": -78.6, "r²SCAN-D4": -87.0, "LC-ωPBE-D3(BJ)": -78.6, "CCSD(T)": -80.7, "ωB97M-V in C-PCM": -83.0}, {"member": "Si(OH)₃–NHSiH₃", "ωB97M-V": -71.6, "PBE0-D3(BJ)": -68.0, "r²SCAN-D4": -76.7, "LC-ωPBE-D3(BJ)": -66.6, "CCSD(T)": -71.5, "ωB97M-V in C-PCM": -73.3}], "agreement": {"margin": 4.0, "all methods": {"on_each_member's_sign": {"agree": 2, "disagree": 0}, "on_each_pair's_order": {"agree": 1, "disagree": 0}}, "PBE0-D3(BJ) against ωB97M-V": {"on_each_member's_sign": {"agree": 2, "disagree": 0}, "on_each_pair's_order": {"agree": 1, "disagree": 0}, "mean_difference": 3.85, "mean_absolute_difference_as_percent_of_the_mean_size": 5.0, "mean_absolute_difference_in_changes_between_members_as_percent_of_their_mean_size": 4.5}, "r²SCAN-D4 against ωB97M-V": {"on_each_member's_sign": {"agree": 2, "disagree": 0}, "on_each_pair's_order": {"agree": 1, "disagree": 0}, "mean_difference": -4.7, "mean_absolute_difference_as_percent_of_the_mean_size": 6.1, "mean_absolute_difference_in_changes_between_members_as_percent_of_their_mean_size": 7.2}, "LC-ωPBE-D3(BJ) against ωB97M-V": {"on_each_member's_sign": {"agree": 2, "disagree": 0}, "on_each_pair's_order": {"agree": 1, "disagree": 0}, "mean_difference": 4.55, "mean_absolute_difference_as_percent_of_the_mean_size": 5.9, "mean_absolute_difference_in_changes_between_members_as_percent_of_their_mean_size": 8.1}, "CCSD(T) against ωB97M-V": {"on_each_member's_sign": {"agree": 2, "disagree": 0}, "on_each_pair's_order": {"agree": 1, "disagree": 0}, "mean_difference": 1.05, "mean_absolute_difference_as_percent_of_the_mean_size": 1.4, "mean_absolute_difference_in_changes_between_members_as_percent_of_their_mean_size": 17.1}, "ωB97M-V in C-PCM against ωB97M-V": {"on_each_member's_sign": {"agree": 2, "disagree": 0}, "on_each_pair's_order": {"agree": 1, "disagree": 0}, "mean_difference": -1.0, "mean_absolute_difference_as_percent_of_the_mean_size": 1.3, "mean_absolute_difference_in_changes_between_members_as_percent_of_their_mean_size": 12.6}}}]}